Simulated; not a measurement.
{"formula": "Ag2HgGeSeS3", "space_group": "Cm", "property": "Seebeck coefficient against doping and temperature", "of": {"carriers": "electrons"}, "method": {"name": "Boltzmann equation at a constant relaxation time, on r²SCAN's bands with spin–orbit coupling", "program": "The DFT code and BoltzTraP2 26.3.1", "known_error": "In our tests on 18 doped crystals with gaps under 1 eV in r²SCAN, it missed 76 measured coefficients by 24 μV/K in the median, and nine in ten by under 100."}, "notes": ["BoltzTraP2 interpolated the bands from 520 k-points that symmetry leaves distinct, and misses further points near the edges by about 1 meV.", "The undoped values hang on the gap, and the coefficient above all on the assumption that electrons and holes have the same relaxation time. At 300 K they hold only for a perfect crystal, since a real one's defects can outnumber so few carriers.", "Each mass is that of one parabolic band with as many electrons and the same conductivity or Seebeck coefficient. Those are of the electrons alone, and count the undoped crystal's own among them.", "The values without an axis are for grains of all orientations side by side. In so low a symmetry the axes are the conductivity's principal ones, which are found anew at each doping and temperature.", "While one sign of carrier conducts, the coefficient depends on how the relaxation time changes with energy, and not on its length. The second set of values has scattering in proportion to the density of states, which in doped crystals missed measurements by more, nearly always falling short, and sometimes had the wrong sign.", "Doping only moves the Fermi level in the static crystal's bands, which is crude at 10²¹ per cm³. Phonon drag and polarons are left out, and whether the crystal can be so doped or so heated isn't calculated.", "The remaining notes are on the crystal's structure and ground state.", "r²SCAN puts Cu's and Ag's filled d levels too high, so such a compound's gap is typically 0.6 to 1.1 eV too narrow, and can close."], "caution": "Some of these results are doubtful; see the notes after them.", "values": {"net_doping_per_cm3": [1e+18, 1e+19, 1e+20, 1e+21], "seebeck_coefficient_microvolt_per_K": {"300 K": [-213, -75, -25, null], "600 K": [-271, -140, -51, null], "900 K": [-174, -174, -81, null]}, "seebeck_coefficient_with_scattering_by_density_of_states_microvolt_per_K": {"300 K": [-156, -33, -2, null], "600 K": [-226, -76, -4, null], "900 K": [-175, -110, -10, null]}, "seebeck_coefficient_by_axis_microvolt_per_K": {"best conducting": {"300 K": [-213, -75, -26, null], "600 K": [-284, -140, -53, null], "900 K": [-122, -181, -84, null]}, "second": {"300 K": [-211, -74, -25, null], "600 K": [-251, -138, -51, null], "900 K": [-212, -164, -80, null]}, "third": {"300 K": [-214, -77, -25, null], "600 K": [-280, -141, -51, null], "900 K": [-195, -178, -78, null]}}, "conductivity_over_relaxation_time_1e18_per_ohm_m_s": {"300 K": [0.23, 1.9, 11, null], "600 K": [0.24, 1.7, 11, null], "900 K": [0.8, 1.7, 10, null]}, "conductivity_over_relaxation_time_by_axis_1e18_per_ohm_m_s": {"best conducting": {"300 K": [0.26, 2.1, 12, null], "600 K": [0.27, 1.9, 12, null], "900 K": [0.88, 1.9, 12, null]}, "second": {"300 K": [0.25, 2.0, 11, null], "600 K": [0.26, 1.8, 11, null], "900 K": [0.85, 1.8, 10, null]}, "third": {"300 K": [0.19, 1.6, 9.3, null], "600 K": [0.2, 1.5, 9.1, null], "900 K": [0.65, 1.5, 8.8, null]}}, "undoped_seebeck_coefficient_microvolt_per_K": {"300 K": -522, "600 K": -244, "900 K": -164}, "undoped_seebeck_coefficient_with_scattering_by_density_of_states_microvolt_per_K": {"300 K": -657, "600 K": -295, "900 K": -184}, "undoped_seebeck_coefficient_by_axis_microvolt_per_K": {"best conducting": {"300 K": -371, "600 K": -158, "900 K": -102}, "second": {"300 K": -649, "600 K": -310, "900 K": -210}, "third": {"300 K": -578, "600 K": -280, "900 K": -189}}, "undoped_conductivity_over_relaxation_time_1e18_per_ohm_m_s": {"300 K": 0.00066, "600 K": 0.11, "900 K": 0.73}, "undoped_conductivity_over_relaxation_time_by_axis_1e18_per_ohm_m_s": {"best conducting": {"300 K": 0.00077, "600 K": 0.13, "900 K": 0.82}, "second": {"300 K": 0.00069, "600 K": 0.12, "900 K": 0.77}, "third": {"300 K": 0.00053, "600 K": 0.092, "900 K": 0.59}}, "undoped_carriers_of_each_sign_per_cm3": {"300 K": 2500000000000000.0, "600 K": 5.1e+17, "900 K": 3.9e+18}, "fermi_level_above_the_conduction_band_bottom_eV": {"300 K": [0.01, 0.13, 0.44, null], "600 K": [-0.04, 0.11, 0.43, null], "900 K": [-0.01, 0.08, 0.41, null]}, "conductivity_mass_in_electron_masses": {"300 K": [0.12, 0.15, 0.26, null], "600 K": [0.14, 0.16, 0.26, null], "900 K": [0.17, 0.18, 0.27, null]}, "seebeck_mass_in_electron_masses": {"300 K": [0.11, 0.12, 0.18, null], "600 K": [0.12, 0.13, 0.19, null], "900 K": [0.13, 0.14, 0.2, null]}, "highest_power_factor_over_relaxation_time_1e10_W_per_m_K2_s": {"300 K": 1.2, "600 K": 3.4, "900 K": 7.5}, "doping_at_that_power_factor_per_cm3": {"300 K": 3e+18, "600 K": 1e+19, "900 K": 1e+20}, "seebeck_coefficient_at_that_power_factor_microvolt_per_K": {"300 K": -130, "600 K": -127, "900 K": -74}, "with_a_coefficient_of_at_least_100_microvolt_per_K": {"highest_power_factor_over_relaxation_time_1e10_W_per_m_K2_s": {"900 K": 6.5}, "doping_at_that_power_factor_per_cm3": {"900 K": 5e+19}, "seebeck_coefficient_at_that_power_factor_microvolt_per_K": {"900 K": -102}}, "gap_of_these_bands_eV": 0.42}, "structure": {"cell": {"a": 8.126, "b": 7.978, "c": 7.123, "beta": 124.17}, "sites": [["Ag", "4b", 0, 0.2253, 0], ["Hg", "2a", 0.4688, 0, 0.4895], ["Ge", "2a", 0.9711, 0, 0.4808], ["Se", "2a", 0.3238, 0, 0.7404], ["S", "2a", 0.8569, 0, 0.7018], ["S", "4b", 0.369, 0.2762, 0.2513]], "relaxed_in": "r²SCAN", "starting_structure": "a calculated one from the Open Quantum Materials Database"}, "ground_state": {"method": "r²SCAN", "program": "dft", "energy_above_hull_meV_per_atom": 14, "magnetic_order": "none"}, "notes_on_the_results": {"notes": ["The undoped crystal's own electrons and holes change the coefficient by 10 μV/K or more up to 10¹⁸ per cm³ at 600 K and up to 10¹⁹ at 900 K, and the second set's often at heavier doping and lower temperature too. Those values hang on the gap, and on giving electrons and holes the same relaxation time. r²SCAN usually makes a gap too narrow. HSE06 gives these bands a gap of 1.04 eV.", "The bands have a gap of 0.42 eV, against a gap of 0.43 eV without spin–orbit coupling.", "Within 0.3 eV of their bottom, the conduction bands have minima at Γ (one valley).", "A null Seebeck coefficient at one doping is where the Fermi level would lie over 0.5 eV beyond the gap, which wasn't calculated.", "The highest power factor is sought among the dopings of 10¹⁷ to 10²¹ per cm³ that give the coefficient the carriers' own sign, and leave the Fermi level within 0.5 eV of the gap. At 900 K it is still rising at one of those limits. At 900 K its coefficient is under 100 μV/K in size, so the carriers' own conduction of heat would leave a poor thermoelectric."]}, "run_times": {"this_property": ["r²SCAN+SOC single point with band energies, 4 runs (8 atoms, 100 k-points): from 22 s (bands at 33 k-points) to 62 s (bands at 196 k-points) on 16 vCPUs (AMD EPYC), summing to 2.7 min.", "BoltzTraP2, band interpolation and Boltzmann transport (8 atoms, 10 bands, 520 irreducible k-points): 33 s on 4 vCPUs (AMD EPYC).", "BoltzTraP2, band interpolation and search for valleys (8 atoms, 10 bands, 520 irreducible k-points): 28 s on 4 vCPUs (AMD EPYC).", "Together these used 48 vCPU-minutes."]}}